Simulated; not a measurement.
{"formula": "SrInAsO", "space_group": "P6_3mc", "property": "refractive index and optical absorption", "method": {"name": "r²SCAN by independent particles, moved to HSE06's gap, without excitons, local fields, phonons or spin–orbit coupling", "program": "dft", "known_error": "In our tests on 54 crystals with direct gaps over 1.2 eV, it missed the refractive index measured below the gap by 3% on average, while Abbe numbers were about a quarter too high, and absorption near the edge was often only half the measured."}, "notes": ["The onsets share the error of HSE06's gap. In our tests on 150 semiconductors to which it gave 1 to 4 eV, HSE06 missed the measured gap by 0.3 eV on average, and was up to about 1 eV too narrow in ionic ones.", "The remaining notes are on the crystal's structure and ground state.", "The gap of an oxide of Zn, Cd, In or tetravalent Sn in r²SCAN is often half the real one."], "caution": "Some of these results are doubtful; see the notes after them.", "values": {"refractive_index_at_long_wavelengths": 2.61, "electronic_permittivity": 6.81, "refractive_index_at_589_nm": 2.97, "refractive_index_at_589_nm_by_polarisation": {"across c": 3.19, "along c": 2.5}, "birefringence_at_long_wavelengths": 0.395, "birefringence_at_589_nm": 0.693, "abbe_number": null, "onset_of_direct_absorption_at_1_per_μm_eV": 1.75, "onset_above_band_gap_eV": 0.03, "onset_of_direct_absorption_at_10_per_μm_eV": 2.39, "direct_absorption_at_589_nm_per_μm": 4.4, "efficiency_of_an_ideal_solar_cell_0.5_μm_thick_by_direct_absorption_percent": 27.0}, "structure": {"cell": {"a": 4.184, "c": 12.24}, "sites": [["Sr", "2b", "1/3", "2/3", 0], ["In", "2a", 0, 0, 0.224], ["As", "2b", "1/3", "2/3", 0.3059], ["O", "2a", 0, 0, 0.0539]], "relaxed_in": "r²SCAN", "starting_structure": "a guess, made by putting other elements into another crystal's structure, and relaxing or resizing it with learned potentials"}, "ground_state": {"method": "r²SCAN", "program": "dft", "energy_above_hull_meV_per_atom": 1, "magnetic_order": "none"}, "notes_on_the_results": {"notes": ["Every transition is moved up by 0.30 eV, which makes the least direct gap 1.72 eV, as in HSE06. That is also its band gap.", "The transition across r²SCAN's least direct gap, at Γ, is allowed: its Kane energy 2|p|²/m is 8.27 eV, as a mean over polarisations (12 across c and 0.00 along c). That is summed over the 2 transitions within about 0.03 eV of the lowest.", "Some polarisation reaches 1 per μm at 1.73 eV, and at 2.64 eV all of them do, a spread of 0.91 eV. By axis, it is first reached at 1.73 eV across c and 2.64 eV along c.", "Up to 9 eV, the mean ε₂, smoothed, has peaks of 14 at 4.0 eV and 9.7 at 6.3 eV.", "Light of 589 nm lies above the direct gap, so the index there is the real part of a complex one, which we haven't tested and which can change fast with the wavelength. The mean index doesn't rise from 656 nm to 486, where it is 2.95 and 2.93, so it has no Abbe number.", "Sunlight (AM1.5G) offers 21.9 mA/cm² above the band gap of 1.72 eV, of which a film 500 nm thick on a mirror, with no reflection at its front, absorbs 20.7. With only the radiative loss of a perfect absorber with that gap, a film's efficiency would be 27.0%.", "Spin–orbit coupling, which is left out, narrows the band gap by 0.10 eV, and may move the onsets by as much."]}, "run_times": {"this_property": ["HSE06 single point with band energies (8 atoms, 147 k-points, bands at 1 k-point): 29 s on 16 vCPUs (AMD EPYC).", "r²SCAN single point with independent-particle optics, 2 runs (8 atoms, 147 k-points): 11 s (1 k-point for the optics, 23 empty bands) and 3.0 min (45 empty bands) on 4 vCPUs (AMD EPYC).", "Together these used 20 vCPU-minutes."]}}